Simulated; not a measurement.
{"formula": "LiNbTe3O12", "space_group": "P2", "property": "band gap", "method": {"name": "HSE06, without phonons or spin–orbit coupling, but for the values that name the coupling", "program": "dft", "known_error": "In our tests on 25 oxides of early transition metals to which it gave 2 to 4 eV, HSE06 missed the measured gap, mostly an edge of absorption, by 0.4 eV on average, and was usually too wide."}, "notes": ["The change that spin–orbit coupling makes to the gap is from HSE06 made self-consistent with it."], "structure": {"cell": {"a": 4.897, "b": 8.423, "c": 5.219, "beta": 91.99}, "sites": [["Li", "1a", 0, 0.0044, 0], ["Nb", "1d", 0.5, 0.0982, 0.5], ["Te", "1a", 0, 0.5943, 0], ["Te", "1b", 0, 0.7758, 0.5], ["Te", "1c", 0.5, 0.2855, 0], ["O", "2e", 0.2021, 0.767, 0.8271], ["O", "2e", 0.2097, 0.6142, 0.3206], ["O", "2e", 0.2339, 0.9378, 0.3818], ["O", "2e", 0.2506, 0.4468, 0.8642], ["O", "2e", 0.2836, 0.1239, 0.8209], ["O", "2e", 0.2999, 0.2648, 0.3004]], "relaxed_in": "r²SCAN", "starting_structure": "a calculated one from the Materials Project"}, "values": {"band_gap_eV": 3.64, "gap_type": "direct", "valence_top_at": "Γ", "conduction_bottom_at": "Γ", "least_direct_gap_eV": 3.64, "band_gap_with_spin_orbit_eV": 3.65, "least_direct_gap_with_spin_orbit_eV": 3.65}, "ground_state": {"method": "r²SCAN", "program": "dft", "energy_above_hull_meV_per_atom": 33, "band_gap_eV": 2.56, "band_gap_with_spin_orbit_eV": 2.57, "magnetic_order": "none"}, "notes_on_the_results": {"notes": ["The remaining notes are on the crystal's structure and ground state.", "Another structure of this formula, one from the Materials Project in space group P1, lies 27 meV per atom below the crystal."]}, "run_times": {"this_property": ["HSE06 single point with band energies (17 atoms, 48 k-points, bands at 5 k-points): 35 s on 16 vCPUs (Intel Xeon).", "HSE06 single point (17 atoms, 18 k-points): 6 s on 16 vCPUs (AMD EPYC).", "HSE06+SOC single point (17 atoms, 18 k-points): 34 s on 16 vCPUs (AMD EPYC).", "Together these used 20 vCPU-minutes."]}}